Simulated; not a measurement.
{"formula": "K2NaVOF5", "space_group": "I4mm", "property": "relaxed structure and formation energy", "method": {"name": "r²SCAN+U (U = 1 eV on V)", "program": "dft", "known_error": "On oxides and halides with a U in our tests, it missed measured formation enthalpies by 0.03 eV per atom and volumes by 1% on average. Its competing phases and elements may have used any of our builds. Put on one zero, their energies agreed within 0.13 meV per atom in nine of ten, but about one magnetic run in fifty ended in another state."}, "notes": ["A learned potential took the relaxation's first steps, and DFT finished it. No distortion of lower symmetry was looked for, except any that an order of spins or orbitals brings, so the crystal may be unstable against one.", "The hull is built from a list of measured and predicted phases of these elements, in the same method. Most of those were relaxed by a learned potential and then loosely by DFT, which in a few left the potential's cell as it was.", "The energies of the metals with a U, and of O₂, F₂ and Cl₂, each have a shift that is fitted to measured formation enthalpies.", "In our tests on fluorides of Cr and Co, the method favoured the metal's higher valence by about 0.2 eV per metal atom, which bears on the energy above the hull.", "A label such as F1 counts that element's sites, in the structure's order.", "The formation energy is relative to bcc K, bcc Na, V's fitted energy, O₂'s fitted energy and F₂'s fitted energy.", "Our list of phases has no other structure of this formula, so none was compared.", "The relaxed crystal is itself among the listed phases, one from the Materials Project.", "In our tests on five chlorides and bromides, the gap in r²SCAN with a U was up to 1.5 eV too narrow. We have tested no fluoride, whose gap may be several eV too narrow.", "r²SCAN+U can choose the wrong magnetic order, or give one to a crystal that really has none.", "A U can give moments to a compound with one d electron that really has none, as it does the metal SrVO₃, and VO₂, whose ions really pair."], "caution": "Some of these results are doubtful; see the notes after them.", "structure": {"cell": {"a": 5.858, "c": 8.193}, "sites": [["K", "4b", 0, 0.5, 0], ["Na", "2a", 0, 0, 0.2477], ["V", "2a", 0, 0, 0.7634], ["O", "2a", 0, 0, 0.9635], ["F", "2a", 0, 0, 0.5171], ["F", "8c", 0.2321, 0.2321, 0.7375]], "relaxed_in": "r²SCAN+U (U = 1 eV on V)", "before_relaxation": {"source": "a calculated one from the Materials Project", "space_group": "I4mm", "cell": {"a": 5.999, "c": 8.371}, "sites": [["K", "4b", 0, 0.5, 0], ["Na", "2a", 0, 0, 0.2472], ["V", "2a", 0, 0, 0.7621], ["O", "2a", 0, 0, 0.9634], ["F", "2a", 0, 0, 0.519], ["F", "8c", 0.2312, 0.2312, 0.7384]]}}, "values": {"formation_energy_eV_per_atom": -3.061, "energy_above_hull_meV_per_atom": 0, "band_gap_eV": 2.33, "gap_is_direct": true, "least_direct_gap_eV": 2.33, "density_g_per_cm3": 3.11, "volume_Å3_per_atom": 14.06, "magnetic_order": "ferromagnetic", "kind_of_order_is_decided_in_this_method": false, "net_moment_μB_per_formula_unit": 1.0, "dimensions_of_bonding": 3, "is_polar": true, "nearest_neighbours_Å": {"V–O": 1.64, "V–F": 1.93, "Na–F": 2.21, "K–F": 2.85}, "neighbours": {"K": "10 F (4 at 2.85, 2 at 2.93 and 4 at 2.99 Å) and 2 O at 2.94 Å [KF₁₀O₂ cuboctahedron]", "Na": "5 F (1 at 2.21 and 4 at 2.22 Å) and 1 O at 2.33 Å [NaF₅O octahedron]", "V": "1 O at 1.64 Å and 5 F (4 at 1.93 and 1 at 2.02 Å) [VOF₅ octahedron, uneven bonds, angles 84 to 96°]", "O": "1 V at 1.64 Å, 1 Na at 2.33 Å and 4 K at 2.94 Å", "F1": "1 V at 2.02 Å, 1 Na at 2.21 Å and 4 K at 2.93 Å", "F2": "1 V at 1.93 Å, 1 Na at 2.22 Å and 4 K (2 at 2.85 and 2 at 2.99 Å)"}, "shortest_distances_of_other_pairs_Å": {"K–V": 3.51, "K–Na": 3.56, "Na–V": 3.97}, "lowest_mixture_of_other_formulas": [{"formula": "K2VOF4", "space_group": "Pna2_1", "share_of_atoms": 0.8, "formation_energy_eV_per_atom": -3.046, "structure_is_from": "the Materials Project"}, {"formula": "NaF", "space_group": "Fm-3m", "share_of_atoms": 0.2, "formation_energy_eV_per_atom": -2.962, "structure_is_from": "the Materials Project"}], "energy_above_that_mixture_meV_per_atom": -32}, "notes_on_the_results": {"notes": ["Another state ties with parallel spins, which are shown by convention.", "The lowest orders that were compared lie within 1 meV per magnetic atom of each other, so in this method the crystal would order only below about 10 K, if at all, unless other pairs of spins couple more strongly.", "Through its 1 O and 5 F, Na shares corners with 6 V. Through its 1 O and 5 F, V shares corners with 6 Na. That count leaves out K.", "The magnetic order is undecided, since the lowest states are too close to rank with confidence.", "The gap depends on the order: in r²SCAN+U and on the same k-points, another state, with opposed spins and no net moment, has a gap that is 0.10 eV wider.", "Occupations of the d shells' natural orbitals, out of 1 for each spin, with U = 1 eV on V: V, majority 0.99, 0.35, 0.27 × 2, 0.21 and minority 0.31, 0.21 × 2, 0.20, 0.09.", "The electrons with a U may settle in several states, and this is the lowest that a search found in this cell.", "The band gap is direct, at the zone-boundary point k = (0.5, 0.5, 0). Both edges of the gap belong to the majority spin. Here k is in the reciprocal axes of the conventional cell."]}, "run_times": {"relaxation_and_ground_state": ["r²SCAN+U single point, 11 runs: from 4 s (10 atoms, 75 k-points, light settings) to 70 s (20 atoms, 192 k-points, spin-polarised) on 4 vCPUs, summing to 4.0 min.", "r²SCAN+U single point (20 atoms, 32 k-points, spin-polarised, light settings): 3 s on one H100 GPU.", "r²SCAN+U search for the lowest filling of the orbitals, 2 runs (10 atoms, 16 k-points, spin-polarised, light settings): 4 to 12 s each on 4 vCPUs (Intel Xeon).", "r²SCAN+U relaxation (10 atoms, 75 k-points, spin-polarised, 8 steps): 63 s on 4 vCPUs (AMD EPYC 7R43).", "r²SCAN+U single point with band energies, 3 runs (10 atoms, 384 k-points, spin-polarised): from 17 s (bands at 13 k-points) to 46 s (bands at 29 k-points) on 4 vCPUs, summing to 86 s.", "Together these used 27 vCPU-minutes and 3 s of an H100."]}}